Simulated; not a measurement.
{"fragment": "Si2Cl6", "formula": "Si2Cl6", "covered_by": "CO*, 4 in the cell, or 3.4 a nm²", "face": "CoSi(100)", "about": "Part of a network of reactions for the thermal atomic layer deposition of CoSi on itself. The slab was cut from the crystal at rev-vdW-DF2's lattice (a = 4.419 Å), and is 7.5 Å thick, with its lowest 50% of atoms held and Co and Si outermost. In rev-vdW-DF2 it had the lowest surface energy, by only 1 to 3%, of 29 endings of 6 low-index faces that aren't polar, each in its smallest cell, at chemical potentials midway between those of the film's equilibria with its two neighbouring solids. In rev-vdW-DF2's tests of this slab with Cl, CO and an adatom, a finer k-mesh than the energies' moved an energy of adsorption by up to 0.008 eV (0.5%), a wider cell (where the site was the same) by 0.005 eV (0.3%), and more held layers by 0.01 eV (0.7%), where the percentages are of those energies' mean size. The clean slab has no moment in rev-vdW-DF2, but r²SCAN+rVV10 has a magnetic state that is 20 meV an atom lower, which isn't used.", "method": "Plane-wave PAW DFT in our DFT code. rev-vdW-DF2 made the structures and vibrations, from starts that learned potentials proposed, and r²SCAN+rVV10, optB88-vdW and RPBE are single points on those structures. optB88-vdW is close kin to rev-vdW-DF2, so their agreement shows little. RPBE has no dispersion, so it binds large fragments too weakly, to the slab and to each other. A star marks what is adsorbed. Energies are electronic, with no zero-point energy unless they say so. PET-MAD ran with D3 dispersion. The slab is Co48Si48, with its lowest 48 atoms held, in a cell of 1.17 nm² by 32.5 Å, with a dipole correction. Its k-mesh is 2×2 shifted for structures and 3×3 for energies, which are extrapolated from a Gaussian smearing of 0.2 eV. Each energy had a search for lower electronic states. rev-vdW-DF2's also tested for a magnet, and the other methods have spin only where it found one. In a bond or a structure the slab's atoms are marked (s) and the layer's (l), and z is from the slab's highest atom under the layer alone. Atoms count as bonded within 1.22 times the sum of their covalent radii plus 0.1 Å, and hollows of different stacking aren't told apart. Wavenumbers are with the slab held still, so by the reduced mass the stretch of a bond to one of its atoms is too low, by up to about half where that atom is much the lighter. The layer is held still too, so the stretch of a heavy atom's bond to one of its light atoms can be several times too low. The layer's copies are spectators, and whatever the equation names is added to them. Every structure has that same count, which stay whole on the slab but are arranged anew, and its energy is taken against the layer alone, as its own search arranged it, which needn't be the lowest way. What is added can squeeze the spectators into the rest of a small cell, which can cost more than on a wide face at this coverage. Only a metal atom that is added, bare or in a complex, may bond to spectators, and not if one of its ligands is their like. Any other bond to one counts as another species, and so as another step. Whether such a layer would form, or last at a process's temperature, isn't tested here.", "the_layer_alone_in_rev-vdW-DF2": {"copies_by_their_bonds": {"C to 1 Co": 4}}, "known_errors": ["Against 9 binding energies of H, O and small molecules on Ru, Rh and Ir, derived from measurements, the mean absolute error was 0.33 eV (29% of the mean size) in rev-vdW-DF2, 0.49 (43%) in r²SCAN+rVV10, 0.33 (29%) in optB88-vdW and 0.29 (25%) in RPBE. In rev-vdW-DF2, all of them were too strong. RPBE's error is mostly that of NH₃ and two alkanes, which it binds too weakly or not at all. In rev-vdW-DF2, 7 differences between them of over 0.2 eV (0.61 on average) were 25% off, and 100% had the right sign. So rev-vdW-DF2 missed our pass mark (0.2 eV and 25%, with differences under 50% off and 85% right in sign). Trends between faces are barely tested. No measured case had a halogen, a precursor or a large ligand, or was on Mo or a compound.", "That check is of clean faces. Among spectators only two values were checked, water's binding among O on Ru and CO's barrier to burning among O on Rh (with 0.44 of a layer, against the measured 0.5), and the mean absolute error was 0.18 eV (20% of the mean size) in rev-vdW-DF2, 0.33 (37%) in r²SCAN+rVV10, 0.18 (21%) in optB88-vdW and 0.27 (30%) in RPBE. These are too few for a pass.", "A lower arrangement may exist. A fragment that is no step's reactant has seldom had such a start.", "Of 161 random states and tops on covered faces, a search twice as long from another seed found one lower by over 0.1 eV for 29 (18%), by 1.12 eV at most, and only a higher one for 25. It found one for 1 of the 2 that had none.", "In 14 random cases with no spin in the narrower cells, VASP's r²SCAN+rVV10 gave the saddles' heights over their two ends within 0.008 eV of this program's on average (1.0% of their mean size), and 0.04 eV at worst."], "search": "The learned potential PET-MAD relaxed 56 starts, and then 40 changes to the lowest. The starts brought the free molecule down onto the layer or into a hole in it, or took its poses from the clean face, so a lower form may lie behind a barrier. Another learned potential relaxed the lowest again. DFT relaxed 6 of the proposed structures.", "reaction": "Si2Cl6(g) → Si2Cl6*", "its_energy_eV": {"covered": {"rev-vdW-DF2": -1.11, "r²SCAN+rVV10": -1.17, "optB88-vdW": -1.22, "RPBE": 1.12, "range": "2.34 eV, 203% of their mean size (0.11 eV without RPBE)", "signs": "differ, but only by RPBE's"}, "clean": {"rev-vdW-DF2": -1.74, "r²SCAN+rVV10": -1.86, "optB88-vdW": -1.77, "RPBE": 0.14}}, "rise_from_the_clean_face_eV": {"rev-vdW-DF2": 0.64, "r²SCAN+rVV10": 0.69, "optB88-vdW": 0.56, "RPBE": 0.98, "range": "0.42 eV, 59% of their mean size (0.13 eV without RPBE)", "signs": "agree"}, "in_rev-vdW-DF2": {"bonded": "Cl to 1 Co (×2); Si to 1 Co and 1 Si", "bonded_on_the_clean_face": "Cl to 1 Co (×3); Si to 1 Co", "bonds_to_the_slab_Å": {"Cl1–Co(s)": [2.35], "Si2–Co(s)": [2.3], "Si2–Si(s)": [2.83], "Cl7–Co(s)": [2.37]}, "own_bonds_Å": {"Cl1–Si2": 2.42, "Si2–Cl3": 2.19, "Si2–Cl4": 2.08, "Si2–Si5": 2.38, "Si5–Cl6": 2.05, "Si5–Cl7": 2.17, "Si5–Cl8": 2.06}, "bader_charge_e": -0.52, "bader_charges_e": {"Cl1": -0.55, "Si2": 1.62, "Cl3": -0.69, "Cl4": -0.7, "Si5": 1.88, "Cl6": -0.7, "Cl7": -0.67, "Cl8": -0.71}, "work_function_eV": {"the_layer_alone": 5.53, "with_it": 5.7}, "wavenumbers_cm-1": "38 47 52 62 77 86 98 107 122 135 149 155 172 193 200 216 227 254 323 374 437 500 550 565", "to_the_nearest_spectators_Å": ["Cl3–C(l) 3.24", "Cl3–C(l) 3.25", "Cl8–C(l) 3.38"], "structure_Å": "Cl1 0.00 0.00 2.01; Si2 -2.36 -0.47 2.27; Cl3 -4.54 -0.68 2.40; Cl4 -1.91 -1.96 3.65; Si5 -2.67 1.68 3.26; Cl6 -3.30 1.50 5.20; Cl7 -4.28 2.79 2.33; Cl8 -1.11 3.02 3.23; Co(s) -1.39 -0.53 0.19; Si(s) -3.53 0.48 -0.12; Co(s) -4.51 2.58 -0.02; C(l) -7.70 -0.42 1.75; C(l) -4.55 -3.87 1.76; C(l) -1.21 6.05 1.72"}, "doubts": ["Some of these results are doubtful; see the notes after them."], "notes_on_the_results": {"doubts": ["In rev-vdW-DF2 2 of 5 starts of Si2Cl6* on the clean face didn't stay as they were. The lowest of those became SiCl2SiCl3* + Cl*, 0.03 eV above the given state, which may be short-lived."]}, "run_times": ["a search for a fragment's layers with the learned potential PET-MAD (132 atoms): 5,881 s on 16 vCPUs (AMD EPYC).", "anneals by molecular dynamics, and relaxations with a learned potential, and not DFT (104 atoms): 109 s on one shared H100.", "relaxations with a learned potential, and not DFT, 2 runs (104 to 112 atoms): 1 to 2 s each on one shared H100.", "rev-vdW-DF2 relaxation of a slab in our DFT code, 11 runs (104 to 112 atoms): 105 to 663 s each on 16 vCPUs (AMD EPYC, Intel Xeon).", "rev-vdW-DF2 single point on a slab in our DFT code, with a search for lower electronic states, 8 runs (104 to 112 atoms): 38 to 1,337 s each on 16 vCPUs (AMD EPYC, Intel Xeon).", "a search for a fragment's poses with the learned potential PET-MAD (104 atoms): 1,308 s on 16 vCPUs (AMD EPYC).", "a search for a fragment's poses among spectators with the learned potential PET-MAD (112 atoms): 1,023 s on 16 vCPUs (AMD EPYC).", "r²SCAN+rVV10 single point on a slab in our DFT code, with a search for lower electronic states, 4 runs (104 to 112 atoms): 171 to 688 s each on 16 vCPUs (AMD EPYC, Intel Xeon).", "optB88-vdW single point on a slab in our DFT code, with a search for lower electronic states, 4 runs (104 to 112 atoms): 55 to 191 s each on 16 vCPUs (AMD EPYC, Intel Xeon).", "RPBE single point on a slab in our DFT code, with a search for lower electronic states, 4 runs (104 to 112 atoms): 62 to 141 s each on 16 vCPUs (Intel Xeon).", "rev-vdW-DF2 force constants of an adsorbate by finite differences in our DFT code, 2 runs (112 atoms): 465 to 1,068 s each on 16 vCPUs (AMD EPYC, Intel Xeon).", "rev-vdW-DF2 relaxation with a molecule's height held in our DFT code, with the learned potential PET-MAD choosing the steps, 2 runs (112 atoms): 115 to 266 s each on 16 vCPUs (AMD EPYC, Intel Xeon)."]}